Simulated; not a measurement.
{"formula": "CaAg3Sn3", "space_group": "R-3", "property": "Mössbauer parameters", "of": {"nucleus": "119Sn"}, "method": {"name": "r²SCAN", "program": "dft", "known_error": "In our tests its isomer shifts missed 27 measured ones by 0.12 mm/s on average, and its splittings were typically a quarter off, and too large for tin(II)."}, "notes": ["The parameters are for atoms at rest. Velocities are for the γ ray of 23.87 keV. The splitting has the sign of eQVzz, for the excited level's tabulated quadrupole moment Q of −132 mb (Stone, IAEA, INDC(NDS)-0833, 2021).", "The isomer shift is against CaSnO₃ or SnO₂, from the density at the nucleus by a straight line that is fitted to the measured shifts of 27 sites. How well it ranks similar crystals hasn't been tested.", "Spin–orbit coupling is left out, which can move the gradients at and beside Sn. In our tests it moved some heavy elements' by next to nothing, and Bi's in Bi₂Se₃ by over half.", "The remaining notes are on the crystal's structure and ground state.", "r²SCAN puts grey tin, the reference for Sn, about 0.1 eV per atom too far below white tin, the metal (against the real difference in Mehl et al., arXiv:2010.07168). So a metal's formation energy can be about 0.1 eV too high for each Sn atom, as our fit to measured intermetallics also finds, with a wide scatter. That changes its energy above the hull only where elemental Sn is a competing phase."], "structure": {"cell": {"a": 9.002, "c": 14.132}, "sites": [["Ca", "6c", 0, 0, 0.2341], ["Ag", "18f", 0.0566, 0.221, 0.4164], ["Sn", "18f", 0.0193, 0.7586, 0.0688]], "relaxed_in": "r²SCAN", "starting_structure": "a calculated one from the Alexandria database"}, "values": {"sites": {"Sn": {"isomer_shift_mm_per_s": 2.27, "quadrupole_splitting_mm_per_s": -0.92, "Vzz_1e21_V_per_m2": 10.0, "asymmetry": 0.8, "Vzz_axis": "at 76° to its shortest bond (to Ag)"}}}, "ground_state": {"method": "r²SCAN", "program": "dft", "energy_above_hull_meV_per_atom": 102, "magnetic_order": "none"}, "notes_on_the_results": {"notes": ["By Löwdin's projections, Sn's valence shell holds 1.57 s and 2.91 p electrons, of which the p orbital along the axis of Vzz holds 0.84 electrons, and the two across it 1.03 each on average. These counts move charge from anions to cations, so they compare only between sites with like neighbours, and to about 0.03 electron. In our tests an imbalance of under 0.2 electron followed the gradient poorly. In a few test crystals an s electron was worth about +3.6 mm/s of shift, and a p electron −0.4."]}, "run_times": {"this_property": ["r²SCAN single point with electric field gradients, 2 runs (14 atoms): 16 s (7×7×7 k-mesh) and 26 s (640 k-points) on 16 vCPUs (Intel Xeon).", "r²SCAN single point (14 atoms, 7×7×7 k-mesh): 25 s on 16 vCPUs (Intel Xeon).", "Together these used 18 vCPU-minutes."]}}